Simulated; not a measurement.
{"formula": "KPdCr2O8", "space_group": "P-3", "property": "band gap", "method": {"name": "HSE06, without phonons or spin–orbit coupling", "program": "dft", "known_error": "In our one test on a magnet of a 4d or 5d metal HSE06's gap was about 2 eV wider than the measured one, and in 44 magnetic insulators of 3d metals it missed by 0.7 eV on average."}, "notes": ["Whether the gap is direct is judged in the zone of the magnetic cell, which is twice as large as the crystal's primitive cell and folds its bands.", "The remaining notes are on the crystal's structure and ground state.", "r²SCAN can choose the wrong magnetic order, or give one to a crystal that really has none."], "caution": "Some of these results are doubtful; see the notes after them.", "values": {"band_gap_eV": 1.63, "gap_type": "indirect", "least_direct_gap_eV": 1.77, "sizes_of_the_largest_moments_within_atomic_spheres_μB": {"Pd": 0.55}}, "structure": {"cell": {"a": 5.077, "c": 7.657}, "sites": [["K", "1a", 0, 0, 0], ["Pd", "1b", 0, 0, 0.5], ["Cr", "2d", "1/3", "2/3", 0.2715], ["O", "2d", "1/3", "2/3", 0.0626], ["O", "6g", 0.0418, 0.3374, 0.3377]], "relaxed_in": "r²SCAN", "starting_structure": "a calculated one from the Alexandria database"}, "ground_state": {"method": "r²SCAN", "program": "dft", "energy_above_hull_meV_per_atom": 25, "band_gap_eV": 0.52, "magnetic_order": "antiferromagnetic"}, "notes_on_the_results": {"notes": ["HSE06 can hold up moments and open a false gap in a compound of a 4d or 5d metal that is really a metal, as many ruthenates and molybdates are.", "The remaining notes are on the crystal's structure and ground state.", "In its magnetic order, a distortion strains the crystal by up to 1.8% and shifts atoms by up to 0.08 Å, which is averaged out in the structure that is given."]}, "run_times": {"this_property": ["HSE06 single point with band energies (24 atoms, 24 k-points, bands at 7 k-points, spin-polarised): 78 s on 16 vCPUs (Intel Xeon)."]}}